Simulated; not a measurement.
{"material": "amorphous Ta₄₂Hf₃₀Sr₁₅Zr₁₃ oxide", "nominal_atomic_percent": {"Hf": 9.8, "O": 67.32, "Sr": 4.9, "Ta": 13.73, "Zr": 4.25}, "how_its_cells_were_made": "The learned potential PET-MAD-S 1.6 cooled 6 melts of about 102 atoms (starting temperature 4400 to 4500 K) at 96 to 99 K/ps, with its pressure corrected to DFT's, to 45% of their starting temperature, and then to 300 K in a few ps. VASP, in r²SCAN+rVV10 without spin, then relaxed each glass's atoms and volume at 0 K. Springs kept the hot anions from pairing. So fast a quench leaves more disorder than a real glass has, and the composition may really crystallise or unmix.", "cell": "Number 4 of 6. One cell's values scatter about the glass's.", "atoms_in_the_cell": {"Hf": 10, "O": 68, "Sr": 5, "Ta": 14, "Zr": 4}, "structure": {"method": "A learned potential's quench, last relaxed in r²SCAN+rVV10 by our DFT code.", "cubic_cell_side_angstrom": 11.062, "positions_angstrom": {"Hf": [[2.85, 9.01, 2.88], [8.85, 1.37, 3.37], [3.61, 10.83, 7.93], [7.9, 2.31, 6.3], [10.75, 3.97, 5.97], [2.25, 5.37, 8.59], [4.7, 3.06, 7.18], [0.82, 10.95, 0.01], [5.38, 2.92, 1.99], [6.65, 8.41, 6.02]], "O": [[1.01, 6.76, 9.38], [8.47, 1.3, 1.24], [10.88, 6.02, 1.21], [7.0, 6.47, 5.37], [3.18, 5.59, 5.18], [8.64, 8.34, 5.09], [2.89, 7.28, 7.66], [10.41, 9.14, 8.68], [3.36, 9.17, 9.31], [9.9, 3.02, 2.56], [5.88, 1.17, 6.83], [2.06, 7.61, 1.68], [1.75, 10.17, 7.55], [0.44, 2.38, 7.3], [1.25, 3.37, 4.79], [11.04, 1.41, 9.94], [4.22, 5.93, 9.75], [8.3, 5.46, 2.42], [9.34, 5.29, 5.07], [10.17, 10.24, 0.74], [9.12, 6.87, 7.54], [7.24, 2.86, 2.88], [6.54, 3.82, 6.48], [2.34, 0.54, 9.74], [6.86, 3.49, 0.44], [4.91, 1.23, 3.3], [4.69, 4.42, 3.12], [5.81, 9.74, 4.74], [9.06, 3.84, 7.33], [1.05, 5.21, 6.98], [9.54, 2.4, 5.13], [4.0, 2.8, 5.26], [2.91, 2.81, 2.54], [8.17, 8.43, 0.56], [0.61, 6.5, 4.6], [3.73, 4.65, 7.53], [7.32, 1.04, 4.77], [5.58, 3.19, 9.04], [6.32, 10.12, 1.15], [1.11, 9.1, 10.45], [5.13, 0.17, 9.37], [1.7, 3.72, 9.69], [4.56, 8.4, 1.91], [0.71, 8.95, 3.2], [5.62, 8.54, 10.36], [6.16, 6.24, 0.59], [9.49, 4.12, 0.05], [7.28, 5.29, 9.22], [6.19, 7.06, 7.53], [2.87, 8.21, 4.74], [3.13, 1.82, 7.79], [0.57, 7.89, 6.86], [8.29, 1.1, 7.76], [1.27, 1.26, 1.4], [7.87, 10.93, 10.06], [6.96, 7.59, 3.02], [10.43, 9.9, 5.69], [8.48, 10.28, 2.9], [1.85, 5.22, 2.77], [2.66, 10.91, 3.58], [4.48, 1.18, 0.88], [2.8, 10.28, 1.08], [10.59, 0.3, 3.64], [4.42, 3.94, 0.46], [7.93, 9.38, 7.29], [5.32, 9.46, 7.46], [3.75, 0.07, 5.91], [9.8, 7.59, 3.08]], "Sr": [[3.79, 6.01, 1.43], [9.59, 6.7, 10.32], [8.75, 2.34, 9.73], [0.75, 3.65, 1.15], [1.19, 0.68, 5.48]], "Ta": [[1.98, 6.92, 5.78], [9.81, 8.57, 7.04], [10.04, 9.53, 3.84], [8.49, 3.81, 1.61], [6.44, 7.98, 1.27], [8.31, 10.48, 0.8], [5.34, 0.47, 4.98], [8.39, 6.56, 3.99], [3.01, 4.0, 4.16], [0.64, 6.8, 2.61], [3.01, 0.98, 2.12], [1.42, 8.58, 8.72], [1.44, 2.06, 8.85], [5.73, 4.59, 10.25]], "Zr": [[6.88, 10.83, 8.31], [7.66, 5.45, 7.2], [4.76, 7.69, 8.76], [4.61, 10.28, 11.05]]}}, "density": {"method": "The volume that VASP's r²SCAN+rVV10 gave after the learned potential's quench.", "known_error": "It was 4% from the measured density (root mean square) in 45 oxide glasses and dense films.", "g_per_cm3": 7.62}, "thermal_conductivity": {"method": "Calculated by the harmonic theory of Allen and Feldman, in r²SCAN+rVV10 without spin, by our plane-wave PAW DFT code. That relaxed the cell's atoms again at its volume, to 0.003 eV/Å, and found its force constants by perturbation theory, at 500 eV and Γ. They were interpolated to 4×4×4 wavevectors, with the long-ranged forces of the Born charges. A mode's diffusivity sums its couplings to the others by the heat flux, and we gave that sum's delta function a Gaussian's standard deviation of 1.1 meV, which is four spacings of the lower half of the modes. The modes have Bose–Einstein statistics, and the structure is frozen at every temperature. Anharmonicity, the long free paths of sound waves, any electrons' heat and a film's interfaces are left out.", "known_error": "It usually reads low, and it failed its check on films. For about 55 bulk oxide glasses at room temperature, it gave a median 0.8 of the measured value, and 0.65 to 1.1 for eight in ten. About a quarter of those were measured as diffusivities, which we multiplied by our own heat capacities. For 19 oxide and nitride films the median was 0.8 too, but that range was 0.5 to 1.6, and it predicted the changes between one laboratory's films no better than assuming none. In–Zn and In–Ga–Zn oxides read 0.45 to 0.75, and no oxide of Hf or Zr could be checked. Other temperatures are nearly unchecked, and the cold values can be much lower still, as Si₃N₄'s was at 100 K.", "at_300_k_w_per_m_k": 0.722, "along_x_y_and_z_at_300_k_w_per_m_k": [0.719, 0.726, 0.722], "by_temperature_w_per_m_k": {"100 K": 0.364, "150 K": 0.495, "200 K": 0.596, "250 K": 0.669, "300 K": 0.722, "400 K": 0.79, "500 K": 0.828, "600 K": 0.85}}, "dielectric_response": {"method": "Perturbation theory in r²SCAN+rVV10 by our DFT code, on a shifted 2×2×2 mesh, with the ions' part from the harmonic modes at Γ. One soft mode can dominate that part in a cell.", "known_error": "These weren't themselves checked against measurements. In 356 oxide cells both constants were a median 2% above those of a method in VASP, whose static constant erred by about 25% against measured oxides. That one was 1.6 to 1.8 times too high for five of nine films with much La or Zr, and only 0.4 to 0.6 of the four highest measured constants, those of Nb₂O₅, SrTa₂O₆, LaLuO₃ and a bismuth borate.", "electronic_dielectric_constant": 4.19, "static_dielectric_constant": 20.4, "mean_born_charges_e": {"Hf": 5.07, "O": -2.46, "Sr": 2.66, "Ta": 5.87, "Zr": 5.19}}, "run_times": ["r²SCAN+rVV10 relaxation, perturbation theory with a field and Allen–Feldman sums in our DFT code (101 atoms): 710 s on 16 vCPUs (AMD EPYC)."]}